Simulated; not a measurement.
{"formula": "Pt6Ag5", "space_group": "C2/m", "property": "Bader charges", "method": {"name": "r²SCAN, with Bader's analysis of the density", "program": "our DFT code", "known_error": "In our tests on over 100 crystals, our DFT code's and VASP's mean charges of an element differed by 0.01 e in the median, and by about 0.3 e at most, in perchlorates, where our DFT code's match a calculation with all the electrons."}, "notes": ["Sites are numbered by element in the order of the structure's list, and are given only where an element's atoms differ by 0.05 e or more.", "A Bader charge is not an oxidation state: in a salt it's usually smaller, and in an alloy it also counts how the atoms share the space.", "Our own script averages the atoms' charges, and gives any maximum of the density on a bond between two like atoms of a non-metal or metalloid to those atoms.", "Electrons between the atoms, as in an electride, count as an atom's unless the density has a maximum there.", "The values leave out spin–orbit coupling."], "values": {"mean_charges_e": {"Pt": -0.18, "Ag": 0.22}, "charges_of_unlike_sites_e": {"Pt1": -0.15, "Pt2": -0.14, "Pt3": -0.25}, "mean_basin_volumes_Å3": {"Pt": 17.0, "Ag": 14.8}}, "structure": {"cell": {"a": 14.903, "b": 2.789, "c": 8.51, "beta": 93.91}, "sites": [["Pt", "4i", 0.1875, 0, 0.901], ["Pt", "4i", 0.2731, 0, 0.3735], ["Pt", "4i", 0.4466, 0, 0.2647], ["Ag", "2a", 0, 0, 0], ["Ag", "4i", 0.0855, 0, 0.4482], ["Ag", "4i", 0.3652, 0, 0.82]], "relaxed_in": "r²SCAN", "starting_structure": "a calculated one from the Alexandria database"}, "ground_state": {"method": "r²SCAN", "program": "our DFT code", "energy_above_hull_meV_per_atom": 38, "magnetic_order": "none"}, "run_times": {"this_property": ["Our DFT code, r²SCAN single point with Bader charges (11 atoms, 540 k-points): 28 s on 16 vCPUs (Intel Xeon)."]}}